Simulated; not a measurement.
{"formula": "La6Zn23Ge", "space_group": "Fm-3m", "property": "orbital make-up of the electronic states", "method": {"name": "r²SCAN, with Löwdin's projections of the states", "program": "our DFT code", "known_error": "In our tests on 61 crystals, our DFT code and VASP agreed within 0.05 eV on a centre and 1 point on a share nine times in ten, but another choice of orbitals often changes a share by 10 to 60% of itself, and typically moves a centre by 0.1 eV, or by 0.3 for an early metal's d and 0.7 for a metal's p."}, "notes": ["Our DFT code projects the states on free atoms' orbitals, made orthogonal by Löwdin's method, and our own script averages over energy, so counts and shares are approximate.", "A shell's centre is the mean energy of the middle 80% of its filled states, over all its element's atoms, and its marks are the means around their 10% and 90% points. Its count includes its share of the bonds, so a formally empty shell has one too.", "In our tests against measurement (in arXiv:1505.05245 and arXiv:2007.11150), r²SCAN put the d states of Zn and Cd 1.6 to 3.2 eV too high.", "Energies are from the Fermi level, and states are counted down to −12 eV, or −17 for La 5d, Zn 3d, Ge 4s and Ge 4p. A shell may have gaps between its marks, so its centre is a mean and needn't be a level. Weight in a distant band can pull a mark far out, and the centre too.", "Densities of states are of both spins, and are converged to about 5%, except beside narrow peaks and in dips. Those at the Fermi level are averaged over about 0.1 eV, so beside a steep edge they take in its tail.", "The d shell of La is wide enough to take in part of the neighbours' states, so its weight in the filled states and at the Fermi level can be too high.", "The f shell of La is empty in the free atom, so its count is mixed in from other states, and its weight in the filled states and at the Fermi level depends much on the projection."], "caution": "Some of these results are doubtful; see the notes after them.", "values": {"filled_shells": {"La 5d": {"electrons_per_atom": 3.1, "centre_eV": -1.92, "lower_mark_eV": -6.1, "upper_mark_eV": -0.3}, "La 4f": {"electrons_per_atom": 0.2, "centre_eV": -1.36, "lower_mark_eV": -5.6, "upper_mark_eV": -0.2}, "Zn 3d": {"electrons_per_atom": 10.0, "centre_eV": -7.43, "lower_mark_eV": -8.0, "upper_mark_eV": -7.0}, "Ge 4s": {"electrons_per_atom": 1.3, "centre_eV": -7.38, "lower_mark_eV": -7.7, "upper_mark_eV": -6.0}, "Ge 4p": {"electrons_per_atom": 3.1, "centre_eV": -1.23, "lower_mark_eV": -7.0, "upper_mark_eV": -0.4}}, "states_at_the_fermi_level_per_eV_per_atom": 0.37, "mean_states_per_eV_per_atom_in_ranges_from_the_fermi_level": {"−1.5 to 0 eV": 0.5, "−0.3 to 0 eV": 0.46, "0 to 0.3 eV": 0.36, "0 to 1.5 eV": 0.36}, "shares_at_the_fermi_level_percent": {"La 5d": 46, "La 4f": 4, "Ge 4p": 4, "Zn 3d": 1, "the rest": 45}, "states_at_the_fermi_level_per_eV_per_atom_of_its_element": {"La 5d": 0.85, "La 4f": 0.081, "Zn 3d": 0.007, "Ge 4s": 0.007, "Ge 4p": 0.39}}, "structure": {"cell": {"a": 13.169}, "sites": [["La", "24e", 0.2763, 0, 0], ["Zn", "4a", 0, 0, 0], ["Zn", "24d", 0, 0.25, 0.25], ["Zn", "32f", 0.1303, 0.1303, 0.1303], ["Zn", "32f", 0.325, 0.325, 0.325], ["Ge", "4b", 0.5, 0.5, 0.5]], "relaxed_in": "r²SCAN", "starting_structure": "a guess, made by putting other elements into another crystal's structure, and relaxing or resizing it with learned potentials"}, "ground_state": {"method": "r²SCAN", "program": "our DFT code", "energy_above_hull_meV_per_atom": 60, "magnetic_order": "none"}, "notes_on_the_results": {"notes": ["Within 1.5 eV of the Fermi level the density of states, per eV and atom and averaged over about 0.1 eV, is highest (0.67) at −0.85 eV. It stays above half of that from −1.83 to +0.23 eV, which reaches beyond those 1.5 eV. Within 1.5 eV of the Fermi level it is lowest (0.22) at +0.60 eV.", "The rest of the states lies in shells that aren't named, such as most elements' outer s, or in no orbital, as between the atoms. At the Fermi level it is so large that the named shells are a poor description. Most metals' empty p shells aren't projected on, so their neighbours' counts and shares take in part of that weight."]}, "run_times": {"this_property": ["Our DFT code, r²SCAN single point with density of states (30 atoms, 5×5×5 k-mesh, 9×9×9 k-mesh for the density of states): 95 s on 16 vCPUs (Intel Xeon)."]}}